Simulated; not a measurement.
{"formula": "BaNi5Ge3", "space_group": "Cmcm", "property": "optical response and colour of a metal", "method": {"name": "r²SCAN", "program": "dft", "known_error": "In our tests on 21 metals, its reflectance near 633 nm missed the measured one by 4 percentage points in the median, but by 19 to 28 in copper, TiN and AuAl₂, and in an earlier test by 38 in VN."}, "notes": ["The spectrum is that of independent particles, without local fields or spin–orbit coupling. The free electrons' damping isn't calculated, but taken as 0.1 eV. The transitions between bands are smeared by 0.1 eV, and their lifetimes, which would smooth peaks and dips, are left out.", "A reflectance is a flat surface's at normal incidence, and the colour is that of its mirror reflection in daylight. They and ε are means over polarisations. The film is free-standing and has that mean ε, and the sunlight is AM1.5G. The sphere is far smaller than the wavelength, and a value for a range is a mean over photon energy.", "The lowest plasmon is taken as the first energy at which ε₁ rises through zero with an ε₂ under 2, or under 5 if that zero is sharp. The strongest peak of energy loss can lie far higher. Over 8 eV ε₁ often grazes zero, so the plasmon can be many eV wide, and another zero could have counted. Its energy hasn't been tested against measurement."], "structure": {"cell": {"a": 3.778, "b": 12.234, "c": 12.091}, "sites": [["Ba", "4c", 0, 0.1687, 0.25], ["Ni", "4a", 0, 0, 0], ["Ni", "8f", 0, 0.1915, 0.5628], ["Ni", "8f", 0, 0.4495, 0.1434], ["Ge", "4c", 0, 0.8967, 0.25], ["Ge", "8f", 0, 0.38, 0.5356]], "relaxed_in": "r²SCAN", "starting_structure": "a calculated one from the Alexandria database"}, "values": {"unscreened_plasma_energy_of_free_electrons_eV": 2.71, "least_unscreened_plasma_energy_over_polarisations_eV": 2.43, "polarisation_of_plasmon_and_onset": "along a", "lowest_plasmon_eV": 13.12, "interband_onset_eV": null, "reflectance_percent": {"450 nm": 49, "550 nm": 53, "633 nm": 59, "650 nm": 60}, "permittivity_at_633_nm": {"ε1": -5.9, "ε2": 16}, "interband_ε2": {"0.5 eV": 75, "0.75 eV": 48, "1 eV": 38, "1.25 eV": 32, "1.5 eV": 25, "2 eV": 16, "3 eV": 7.6, "5 eV": 6.6}, "plasmonic_quality_−ε1/ε2_at_633_nm": 0.36, "colour_CIELAB": {"L*": 79, "a*": 0, "b*": 5, "C*": 5}, "sunlight_absorbed_by_an_opaque_piece_percent": 41, "daylight_through_a_10_nm_film_percent": 30, "width_of_hyperbolic_range_eV": 0.0, "absorption_of_a_small_sphere_in_water_um2_per_um3": {"400 to 700 nm": 23, "700 to 1350 nm": 5.1}, "mean_interband_ε2_from_800_to_2500_nm": 41}, "ground_state": {"method": "r²SCAN", "program": "dft", "energy_above_hull_meV_per_atom": 3, "magnetic_order": "none"}, "notes_on_the_results": {"notes": ["The free electrons' plasma energy is 2.71 eV (3.1 along a, 2.4 along b and 2.5 along c). The plasmon is given for light polarised along a, where the crystal conducts best. That polarisation's ε₁ first rises through zero at 4.88 eV, but with an ε₂ of 6.1 that is too damped to count as a plasmon. The lowest zero that is sharp, or has little loss, is the plasmon at 13.12 eV.", "For light polarised along a, the ε₂ of the transitions between bands is already over 1 at 0.3 eV, the lowest energy that is looked at, so no onset is given. A clear window, in which it stays under 1 just above the plasmon, is looked for only where the plasmon lies under 5 eV.", "At 633 nm, by axis, ε is −11 + 17i along a, −4.9 + 14i along b and −2.2 + 18i along c. Depending on the polarisation, it reflects 66% along a, 56% along b and 55% along c, a contrast of 11 points.", "The absorption of a small sphere of it in water has no strong, clear peak between 0.5 and 5 eV, but rises to 54 μm² per μm³ by 5 eV. The sphere's plasmon needs ε₁ near −3.5 and a small ε₂.", "From 3.14 eV to 4.88 eV, ε₁ is negative for one polarisation and positive for another, and that is the widest of several such stretches. But to count as hyperbolic it has to be larger in size than ε₂ in both, and no such range is 0.05 eV wide. Within that stretch it comes nearest at 3.44 eV, where ε is −1.0 + 8.3i along a, 0.99 + 5.9i along b and 0.49 + 8.0i along c."]}, "run_times": {"this_property": ["r²SCAN single point with independent-particle optics (18 atoms, 240 k-points, 120-point k-mesh for the optics, 289 bands, k·p interpolation between the k-points): 81 s on 16 vCPUs (Intel Xeon)."]}}